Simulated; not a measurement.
{"formula": "Sr6Au2O", "space_group": "P2_1/c", "property": "electric field gradients and quadrupole couplings", "method": {"name": "r²SCAN", "program": "dft", "known_error": "In our tests on 74 crystals, 83 quadrupole couplings of various elements lay typically 10% from the measured ones, and within 25% four times in five, though small ones can be far off."}, "notes": ["The gradients are for atoms at rest. Vzz is the tensor's principal value of largest size. A coupling is the size of eQVzz/h, for the isotope's tabulated quadrupole moment Q (Stone, IAEA, INDC(NDS)-0833, 2021). A site's number counts its element's sites in the structure's order. The gradients are calculated with harder PAW data than usual, which can change the gradients at elements other than Au by about a tenth.", "Spin–orbit coupling is left out, which can move the gradients at and beside Au. In our tests it moved some heavy elements' by next to nothing, and Bi's in Bi₂Se₃ by over half."], "caution": "Some of these results are doubtful; see the notes after them.", "values": {"sites": {"Sr1": {"Vzz_1e21_V_per_m2": 4.71, "asymmetry": 0.72, "isotope": "87Sr", "quadrupole_coupling_size_MHz": 34.7, "highest_NQR_line_MHz": 5.54}, "Sr2": {"Vzz_1e21_V_per_m2": 4.98, "asymmetry": 0.5, "isotope": "87Sr", "quadrupole_coupling_size_MHz": 36.7, "highest_NQR_line_MHz": 5.99}, "Sr3": {"Vzz_1e21_V_per_m2": 3.3, "asymmetry": 0.65, "isotope": "87Sr", "quadrupole_coupling_size_MHz": 24.3, "highest_NQR_line_MHz": 3.91}, "O": {"Vzz_1e21_V_per_m2": 1.5, "asymmetry": 0.93, "isotope": "17O", "quadrupole_coupling_size_MHz": 0.93, "highest_NQR_line_MHz": 0.249}}}, "structure": {"cell": {"a": 7.201, "b": 8.069, "c": 12.313, "beta": 123.38}, "sites": [["Sr", "4e", 0.1099, 0.0337, 0.2347], ["Sr", "4e", 0.2198, 0.6992, 0.0625], ["Sr", "4e", 0.359, 0.1647, 0.0567], ["Au", "4e", 0.2955, 0.1081, 0.7555], ["O", "2a", 0, 0, 0]], "relaxed_in": "r²SCAN", "starting_structure": "a calculated one from the Alexandria database"}, "ground_state": {"method": "r²SCAN", "program": "dft", "energy_above_hull_meV_per_atom": 50, "magnetic_order": "none"}, "notes_on_the_results": {"notes": ["Among the atoms of Au, Vzz lies along 2 different directions.", "By Löwdin's projections, Au's d orbitals hold 9.67 electrons, and dxy + dx²−y² − (dxz + dyz)/2 − dz² is +0.01, with z along the axis of Vzz. These counts move charge from anions to cations, so they compare only between sites with like neighbours, and to about 0.03 electron. A positive imbalance makes Vzz more positive, but uneven p orbitals, which aren't counted, often outweigh it.", "At Sr1, Sr2, Sr3 and O, a coarser mesh of k-points may change the gradient by up to a quarter, or by 0.04 × 10²¹ V/m² where it is small.", "Where the asymmetry is near 1, Vzz's sign and axis say little."]}, "run_times": {"this_property": ["r²SCAN single point with electric field gradients, 2 runs (18 atoms, 800 eV cutoff): 89 s (144 k-points) and 3.9 min (336 k-points) on 16 vCPUs (Intel Xeon).", "r²SCAN single point (18 atoms, 144 k-points): 43 s on 16 vCPUs (Intel Xeon).", "Together these used 98 vCPU-minutes."]}}